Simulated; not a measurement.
{"formula": "FePdIrO6", "space_group": "P-31c", "property": "plasma frequency and Fermi velocity", "method": {"name": "r²SCAN+U (U = 2.5 eV on Fe)", "program": "The DFT code and BoltzTraP2 26.3.1", "known_error": "In our tests on 28 metals, its plasma frequencies missed the measured ones by 13% in the median and were mostly too high, most of all in the magnets Fe and FeSn, at 1.7 and 2.6 times the measured."}, "notes": ["BoltzTraP2 interpolated the bands from 357 irreducible k-points. The sums over the Fermi surface are at 300 K, without spin–orbit coupling. The plasma frequency is Drude's, unscreened. All electrons are taken to have one mean free path λ, which isn't calculated. Correlations that make electrons heavier are left out.", "These figures depend on the U, and this method can leave a real Mott insulator metallic.", "These are the figures of the magnetic order that is given, and can change much with that order.", "The remaining notes are on the crystal's structure and ground state.", "The magnetic orders were compared without spin–orbit coupling, which is strong on Ir, and can change which is lowest.", "r²SCAN+U can choose the wrong magnetic order, or give one to a crystal that really has none."], "caution": "The crystal's structure or ground state is in some doubt; see the notes after the results.", "structure": {"cell": {"a": 5.028, "c": 8.585}, "sites": [["Fe", "2c", "1/3", "2/3", 0.25], ["Pd", "2b", 0, 0, 0], ["Ir", "2d", "2/3", "1/3", 0.25], ["O", "12i", 0.0034, 0.3489, 0.6268]], "relaxed_in": "r²SCAN+U (U = 2.5 eV on Fe)", "starting_structure": "a calculated one from the Alexandria database"}, "values": {"plasma_frequency_eV": 1.59, "rms_fermi_velocity_1e5_m_per_s": 2.03, "resistivity_times_mean_free_path_1e-16_ohm_m2": 42.9, "lowest_plasma_frequency_eV": 1.34, "highest_plasma_frequency_eV": 1.99, "resistivity_times_mean_free_path_along_best_axis_1e-16_ohm_m2": 28.4, "resistivity_times_mean_free_path_along_worst_axis_1e-16_ohm_m2": 57.8, "spin_polarisation_of_current_percent": 97}, "ground_state": {"method": "r²SCAN+U", "program": "dft", "energy_above_hull_meV_per_atom": 84, "magnetic_order": "ferrimagnetic"}, "notes_on_the_results": {"notes": ["The plasma frequency is 1.34 eV in the ab plane and 1.99 along c, with a root mean square of 1.59.", "The resistivity times λ is 57.8 × 10⁻¹⁶ Ω m² in the ab plane and 28.4 along c, with a harmonic mean of 42.9.", "The mean plasma frequency is 1.58 eV for the majority spin and 0.19 eV for the minority spin, which add in squares. In these sums the two spins have 0.23 and 0.02 states per eV and atom, with root-mean-square velocities of 2.10 and 0.82 × 10⁵ m/s. With one relaxation time, the current's spin polarisation is 97%, in favour of the majority spin.", "The remaining notes are on the crystal's structure and ground state.", "The crystal comes out as a metal with its U, which suits insulators: a U favours moments, and an order of charges or orbitals that would open a gap can be missed."]}, "run_times": {"this_property": ["r²SCAN+U single point with band energies, 5 runs (18 atoms, 600 k-points, spin-polarised): from 14 s (bands at 62 k-points) to 53 s (bands at 320 k-points) on 16 vCPUs, summing to 3.1 min.", "BoltzTraP2, band interpolation and Boltzmann transport, 3 runs (18 atoms, 11 bands): from 5 s (62 irreducible k-points) to 7 s (357 irreducible k-points) on 4 vCPUs (Intel Xeon), summing to 18 s.", "Together these used 51 vCPU-minutes."]}}